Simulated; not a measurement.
{"formula": "La5CuIn4", "space_group": "P4/mmm", "property": "Bader charges", "method": {"name": "r²SCAN, with Bader's analysis of the density", "program": "our DFT code", "known_error": "In our tests on over 100 crystals, our DFT code's and VASP's mean charges of an element differed by 0.01 e in the median, and by about 0.3 e at most, in perchlorates, where our DFT code's match a calculation with all the electrons."}, "notes": ["A Bader charge is not an oxidation state: in a salt it's usually smaller, and in an alloy it also counts how the atoms share the space.", "Our own script averages the atoms' charges, and gives any maximum of the density on a bond between two like atoms of a non-metal or metalloid to those atoms.", "Electrons between the atoms, as in an electride, count as an atom's unless the density has a maximum there."], "caution": "The crystal's structure or ground state is in some doubt; see the notes after the results.", "structure": {"cell": {"a": 3.722, "c": 21.295}, "sites": [["La", "1a", 0, 0, 0], ["La", "2g", 0, 0, 0.2086], ["La", "2g", 0, 0, 0.4169], ["Cu", "1d", 0.5, 0.5, 0.5], ["In", "2h", 0.5, 0.5, 0.1047], ["In", "2h", 0.5, 0.5, 0.3139]], "relaxed_in": "r²SCAN", "starting_structure": "a calculated one from the Alexandria database"}, "values": {"mean_charges_e": {"La": 1.17, "Cu": -1.21, "In": -1.16}, "mean_basin_volumes_Å3": {"La": 25.9, "Cu": 24.9, "In": 35.2}}, "ground_state": {"method": "r²SCAN", "program": "our DFT code", "energy_above_hull_meV_per_atom": 38, "magnetic_order": "ferrimagnetic", "kind_of_order_is_decided_in_this_method": false}, "notes_on_the_results": {"notes": ["The remaining notes are on the crystal's structure and ground state.", "The magnetic order is undecided, since the lowest states are too close to rank with confidence. DFT often gives a metal weak moments that the real one lacks, so this one's may not be real."]}, "run_times": {"this_property": ["Our DFT code, r²SCAN single point with Bader charges (10 atoms, 507 k-points, spin-polarised): 47 s on 16 vCPUs (AMD EPYC)."]}}